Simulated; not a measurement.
{"subject": "A step of wet etching: the Ta–O bond of TaO(OH)₂–OTaO(OH)₂, attacked in water by H₃PO₄, with 3 further water molecules", "context": "The cluster is a free molecule that stands for one site of Ta₂O₅, with no lattice to hold it. A metal starts with at most four neighbours here, fewer than it has in many solids, and so may react far more easily than its film. Its levels include its uptake of water, which is taken to be fast, so they aren't like for like with a nonmetal's. It can take up only the case's own few waters, which it shares with any second metal, so it may still have too few. The etchant is met in hot phosphoric acid. Clusters and etchants are crossed systematically, so this needn't be a workable etch, and one step's rate isn't a film's etch rate.", "cluster_smiles": "[O]=[Ta]([OH])([OH])[O:2][Ta:1](=[O])([OH])[OH]", "etchant_smiles": "[OH:3]P(O)(O)=O", "numbered_atoms": "1 is the centre, 2 leaves it, and 3 or an atom like it attacks. Protons on N, O, S and halogens are free to move, so the names are of the starting forms.", "total_charge": 0, "method": {"search": "A learned potential (OrbMol-v2), with a correction for the solvent that we fitted to DFT, searched at random for the complexes, intermediates and saddles, with protons passing directly or by way of the other molecules. It kept only paths on which the named etchant breaks the named bond, though a water may bind the centre too, and which leave the cluster's other bonds whole. So an attack by another of the molecules, on another bond or on a capping group may be faster. It also left out structures with a further bridge to a metal, which can be much lower. Most of that search ran on a quicker network that we taught to copy the potential, which then refined the lowest. A second search tried more of the waters on each metal, and other ways of sharing them and their protons, at the minima and saddles of the likelier paths, and a third did so again at those that then seemed to decide the barrier. DFT converged those that seemed clearly lower, and ωB97M-V chose among them. B3LYP-D4 binds each of a metal's ligands about 10 kJ/mol more weakly than ωB97M-V. That, and its liking for H₃O⁺, were then allowed for in choosing those forms, the paths and the side wells. All structures are closed shells, so no path by way of radicals, or of the solid's own electrons and holes, was searched.", "structures_and_vibrations": "B3LYP-D4 in PySCF, in a C-PCM continuum of water with SMD's radii (but at least 2 Å for metals), then converged the lowest candidates, followed each saddle downhill to both its ends by relaxations in short steps, and gave the vibrations, by differences of its forces. Its basis is def2-SVP on H to F, and def2-TZVP on heavier atoms without the main groups' f functions, with diffuse functions on N, chalcogens and halogens. Every structure, vibration and energy here is from DFT or beyond. ", "energies": "Final energies are single points by PySCF, in the def2-TZVPD basis with density fitting, in SMD's continuum of water at 25 °C, with SMD18's radii for Br and I and at least 2 Å for each metal. Elements past Kr have def2's scalar-relativistic core potentials, and there is no other relativity, no spin–orbit coupling and no counterpoise correction. The second continuum is C-PCM, with 1.2 times the van der Waals radii (1.32 Å for H, and at least 2.4 Å for metals) and no surface tensions. The values in a vacuum are on the same structures. There most ions with two or more negative charges don't bind their last electrons, which only the basis holds in. CCSD(T) is a composite estimate of its basis limit in a vacuum, with ωB97M-V's solvation energy added: Hartree–Fock in quadruple zeta, MP2's correlation extrapolated from triple and quadruple zeta (both by PySCF), and Psi4's DLPNO-CCSD(T) less its local MP2 in triple zeta, with its normal cut-offs, but for a tight one on pairs and looser ones on triples. The bases are jun-cc-pV(n+d)Z for H, B to F and Al to Cl, cc-pwCVnZ for the d block, and aug-cc-pwCVnZ less its highest diffuse shell for the heavier p block, with core potentials from Cu on. The d block's outer cores and the heavier p block's d shells are correlated, and other cores are frozen. On 14 small reactions of ours, the local approximation was 0.014 eV (0.6% of their mean size) from canonical CCSD(T) on average, and at most 0.04 eV (3%), and bound every complex a little too weakly.", "charges_and_bond_orders": "Charges, Wiberg's bond orders (both in intrinsic atomic orbitals) and frontier levels are ωB97M-V's in SMD. Atoms are numbered by their lines in that point's own structure, and angles are in degrees.", "free_energies": "A free energy adds to each method's energy the zero-point and thermal terms of a rigid rotor and harmonic oscillator, with Grimme's free-rotor entropy for soft modes, at 1 mol/L. Each state is the lowest arrangement that was found for it, with no symmetry number or entropy of conformers, so values are for one bond. Changes of conformer and of hydrogen bonds, the moves of protons away from an intermediate's centre or within the reactants' and products' complexes, and a metal's uptake of water are all taken to be fast.", "barriers_and_rates": "The barrier is the largest rise in free energy along the path, from the separate reactants, their complex, or any intermediate that is reached before that rise's top. B3LYP-D4, with estimated thermal terms, judges which minima off the path are so reached. But where such a minimum seemed deep enough to raise the barrier, and its way in lay within about 30 kJ/mol of that top, ωB97M-V at 25 °C settles it for all methods. Every method's barrier is along the path that is lowest by ωB97M-V, which needn't be its own lowest. Rates are Eyring's, with no tunnelling or recrossing. The continuum is that of pure water at 25 °C at every temperature, which is a rough stand-in for a hot or concentrated bath, and its own entropy is counted in the energy. Bringing molecules together costs a gas's entropy here, so a barrier from the separate reactants probably grows too fast with temperature, by roughly 15 kJ/mol in 100 K, and these rates give no reliable activation energy."}, "known_errors": "These calculations missed their check against measurements, in every method. On 31 measured rates of molecules in water, ωB97M-V's barriers are 13 kJ/mol (17%) off on average, which is over a hundredfold in rate. It orders 49 of 53 clearly different pairs of molecules' rates rightly, but its differences are about as far off as the measured ones are large. Against 19 etch rates of Si, Ge and their compounds, each taken as one site's barrier, it's 27 kJ/mol (30%) off, and orders only 16 of 21 clear pairs rightly, so it doesn't predict selectivities. Its 22 activation energies are 30 kJ/mol (51%) too low on average. No molecule tested an oxidation, fluoride's attack on Si, or any bond of Si or Ge but Si–O, and nothing tested HfO₂, ZrO₂, a low-k film or any III–V compound but AlN. For metals, ωB97M-V's barriers are 15 kJ/mol (29%) too low on average for eight exchanges on dissolved Al and Ga. Against nine etch rates of metals' oxides they are 44 (54%) too low, and order only 8 of 14 clear pairs rightly. In our own tests, three new searches in place of the one, with an earlier and less thorough way of following them up, moved 102 barriers by 4 kJ/mol (6%) on average, 13 of them by over 10, and by at most 26. Converging and vibrating the structures again in a triple-zeta basis on every atom moved 21 smaller cases' barriers by 1.2 kJ/mol (1.4%) on average, and by at most 4. The forces leave out the grid's response. Adding it, on a finer grid, moved 34 structures' free energies by 0.3 kJ/mol on average (0.4% of a typical barrier), and by at most 3.", "separate_reactants": {"about": "The zero of every level is the cluster alone at 1 mol/L, and the etchant together with its waters at 1 mol/L, each in the continuum. Its metal has taken up no more water there, so the other levels include any that it then binds.", "cluster": {"centre": "Ta6", "centre's_charge": 2.02, "centre's_neighbours": [{"atoms": "Ta6–O5", "group": "O(Ta), which leaves", "length_ang": 1.925, "bond_order": 0.86, "charge": -0.82, "hydrogen_bonds_accepted": 0}, {"atoms": "Ta6–O7", "group": "O", "length_ang": 1.758, "bond_order": 1.72, "charge": -0.82, "hydrogen_bonds_accepted": 0, "angle_from_the_leaving_atom": 108}, {"atoms": "Ta6–O8", "group": "OH", "length_ang": 1.923, "bond_order": 0.92, "charge": -0.82, "hydrogen_bonds_accepted": 0, "angle_from_the_leaving_atom": 110}, {"atoms": "Ta6–O9", "group": "OH", "length_ang": 1.923, "bond_order": 0.91, "charge": -0.82, "hydrogen_bonds_accepted": 0, "angle_from_the_leaving_atom": 110}], "highest_filled_eV": -11.182, "lowest_empty_eV": 0.544}, "etchant_with_its_waters": {"molecules": "H₃PO₄ + 3 H₂O", "highest_filled_eV": -11.023, "imaginary_modes_counted_as_real_per_cm": ["14i"]}}, "mechanism": "binding first: the metal takes a new group, beside its waters or in place of one, and the bond breaks afterwards", "lowest_path_found": [{"point": "the reactants' complex", "molecules": "Ta₂H₁₁O₁₀⁺ + H₂PO₄⁻", "free_energy_at_25_C_kJ_per_mol": {"ωB97M-V": -79.6, "PBE0-D3(BJ)": -64.9, "r²SCAN-D4": -81.6, "LC-ωPBE-D3(BJ)": -81.7, "ωB97M-V in C-PCM": -105.9}, "energy_without_thermal_terms_by_ωB97M-V_kJ_per_mol": -165.4, "centre": "Ta6", "centre's_charge": 1.99, "centre's_neighbours": [{"atoms": "Ta6–O5", "group": "O(Ta), which leaves", "length_ang": 1.937, "bond_order": 0.83, "charge": -0.81, "hydrogen_bonds_accepted": 0}, {"atoms": "Ta6–O7", "group": "O", "length_ang": 1.786, "bond_order": 1.53, "charge": -0.8, "hydrogen_bonds_accepted": 2, "angle_from_the_leaving_atom": 107}, {"atoms": "Ta6–O8", "group": "OH", "length_ang": 1.971, "bond_order": 0.79, "charge": -0.82, "hydrogen_bonds_accepted": 1, "angle_from_the_leaving_atom": 89}, {"atoms": "Ta6–O9", "group": "OH₂", "length_ang": 2.212, "bond_order": 0.35, "charge": -0.71, "hydrogen_bonds_accepted": 0, "angle_from_the_leaving_atom": 79}, {"atoms": "Ta6–O16", "group": "OH", "length_ang": 1.945, "bond_order": 0.88, "charge": -0.82, "hydrogen_bonds_accepted": 0, "angle_from_the_leaving_atom": 142}]}, {"point": "saddle 1", "what": "Between the two ends of its descents, Ta6–O14 forms.", "unstable_mode_per_cm": "95i", "that_mode_mostly_changes": ["Ta6–O14"], "free_energy_at_25_C_kJ_per_mol": {"ωB97M-V": -66.7, "PBE0-D3(BJ)": -50.5, "r²SCAN-D4": -69.4, "LC-ωPBE-D3(BJ)": -69.9, "ωB97M-V in C-PCM": -108.5}, "energy_without_thermal_terms_by_ωB97M-V_kJ_per_mol": -142.0, "centre": "Ta6", "centre's_charge": 2.05, "centre's_neighbours": [{"atoms": "Ta6–O5", "group": "O(Ta), which leaves", "length_ang": 1.892, "bond_order": 0.96, "charge": -0.79, "hydrogen_bonds_accepted": 0}, {"atoms": "Ta6–O7", "group": "OH", "length_ang": 1.881, "bond_order": 1.08, "charge": -0.77, "hydrogen_bonds_accepted": 0, "angle_from_the_leaving_atom": 99}, {"atoms": "Ta6–O8", "group": "OH", "length_ang": 1.925, "bond_order": 0.91, "charge": -0.82, "hydrogen_bonds_accepted": 0, "angle_from_the_leaving_atom": 126}, {"atoms": "Ta6–O9", "group": "OH₂", "length_ang": 2.268, "bond_order": 0.31, "charge": -0.73, "hydrogen_bonds_accepted": 0, "angle_from_the_leaving_atom": 81}, {"atoms": "Ta6–O14", "group": "O(P)", "length_ang": 2.971, "bond_order": 0.07, "charge": -1.02, "hydrogen_bonds_accepted": 2, "angle_from_the_leaving_atom": 73}, {"atoms": "Ta6–O16", "group": "OH", "length_ang": 1.904, "bond_order": 1.0, "charge": -0.76, "hydrogen_bonds_accepted": 0, "angle_from_the_leaving_atom": 116}]}, {"point": "intermediate 1", "what": "an intermediate with the bond whole, and a new group other than water on the metal", "molecules": "Ta₂H₁₃PO₁₄", "free_energy_at_25_C_kJ_per_mol": {"ωB97M-V": -125.6, "PBE0-D3(BJ)": -100.3, "r²SCAN-D4": -121.8, "LC-ωPBE-D3(BJ)": -129.5, "ωB97M-V in C-PCM": -174.8}, "energy_without_thermal_terms_by_ωB97M-V_kJ_per_mol": -207.1, "centre": "Ta6", "centre's_charge": 2.0, "centre's_neighbours": [{"atoms": "Ta6–O5", "group": "O(Ta), which leaves", "length_ang": 1.953, "bond_order": 0.77, "charge": -0.79, "hydrogen_bonds_accepted": 0}, {"atoms": "Ta6–O4", "group": "OH₂", "length_ang": 2.277, "bond_order": 0.3, "charge": -0.72, "hydrogen_bonds_accepted": 0, "angle_from_the_leaving_atom": 85}, {"atoms": "Ta6–O7", "group": "OH", "length_ang": 1.992, "bond_order": 0.74, "charge": -0.82, "hydrogen_bonds_accepted": 1, "angle_from_the_leaving_atom": 83}, {"atoms": "Ta6–O8", "group": "OH", "length_ang": 1.913, "bond_order": 0.97, "charge": -0.77, "hydrogen_bonds_accepted": 0, "angle_from_the_leaving_atom": 170}, {"atoms": "Ta6–O9", "group": "OH", "length_ang": 1.919, "bond_order": 0.95, "charge": -0.78, "hydrogen_bonds_accepted": 0, "angle_from_the_leaving_atom": 96}, {"atoms": "Ta6–O14", "group": "O(P)", "length_ang": 2.025, "bond_order": 0.64, "charge": -0.94, "hydrogen_bonds_accepted": 0, "angle_from_the_leaving_atom": 85}]}, {"point": "saddle 2", "what": "Between the two ends of its descents, H26 moves from O13 to O5.", "unstable_mode_per_cm": "898i", "that_mode_mostly_changes": ["O5–H26", "O13–H26"], "free_energy_at_25_C_kJ_per_mol": {"ωB97M-V": -91.8, "PBE0-D3(BJ)": -70.5, "r²SCAN-D4": -95.8, "LC-ωPBE-D3(BJ)": -99.5, "ωB97M-V in C-PCM": -133.7}, "energy_without_thermal_terms_by_ωB97M-V_kJ_per_mol": -160.1, "centre": "Ta6", "centre's_charge": 2.01, "centre's_neighbours": [{"atoms": "Ta6–O5", "group": "OH(Ta), which leaves", "length_ang": 2.035, "bond_order": 0.63, "charge": -0.84, "hydrogen_bonds_accepted": 0}, {"atoms": "Ta6–O7", "group": "OH", "length_ang": 1.898, "bond_order": 1.02, "charge": -0.74, "hydrogen_bonds_accepted": 0, "angle_from_the_leaving_atom": 168}, {"atoms": "Ta6–O8", "group": "OH₂", "length_ang": 2.236, "bond_order": 0.34, "charge": -0.72, "hydrogen_bonds_accepted": 0, "angle_from_the_leaving_atom": 82}, {"atoms": "Ta6–O9", "group": "OH", "length_ang": 1.91, "bond_order": 0.98, "charge": -0.76, "hydrogen_bonds_accepted": 0, "angle_from_the_leaving_atom": 93}, {"atoms": "Ta6–O10", "group": "O(P)", "length_ang": 2.029, "bond_order": 0.63, "charge": -0.94, "hydrogen_bonds_accepted": 0, "angle_from_the_leaving_atom": 84}, {"atoms": "Ta6–O16", "group": "OH", "length_ang": 1.976, "bond_order": 0.76, "charge": -0.79, "hydrogen_bonds_accepted": 1, "angle_from_the_leaving_atom": 90}], "other_changing_bonds": [{"atoms": "O5–H26", "length_ang": 1.203, "bond_order": 0.41}, {"atoms": "O13–H26", "length_ang": 1.219, "bond_order": 0.41}], "other_imaginary_modes_counted_as_real_per_cm": ["35i"]}, {"point": "intermediate 2", "what": "an intermediate with the bond whole, and a new group other than water on the metal", "molecules": "Ta₂H₁₃PO₁₄", "free_energy_at_25_C_kJ_per_mol": {"ωB97M-V": -106.9, "PBE0-D3(BJ)": -79.2, "r²SCAN-D4": -103.3, "LC-ωPBE-D3(BJ)": -111.3, "ωB97M-V in C-PCM": -145.1}, "energy_without_thermal_terms_by_ωB97M-V_kJ_per_mol": -186.9, "centre": "Ta6", "centre's_charge": 2.01, "centre's_neighbours": [{"atoms": "Ta6–O5", "group": "OH(Ta), which leaves", "length_ang": 2.145, "bond_order": 0.44, "charge": -0.81, "hydrogen_bonds_accepted": 0}, {"atoms": "Ta6–O7", "group": "OH", "length_ang": 1.911, "bond_order": 0.97, "charge": -0.77, "hydrogen_bonds_accepted": 0, "angle_from_the_leaving_atom": 87}, {"atoms": "Ta6–O8", "group": "OH", "length_ang": 1.933, "bond_order": 0.93, "charge": -0.79, "hydrogen_bonds_accepted": 0, "angle_from_the_leaving_atom": 173}, {"atoms": "Ta6–O9", "group": "OH", "length_ang": 1.908, "bond_order": 0.99, "charge": -0.76, "hydrogen_bonds_accepted": 0, "angle_from_the_leaving_atom": 90}, {"atoms": "Ta6–O14", "group": "O(P)", "length_ang": 1.99, "bond_order": 0.69, "charge": -0.92, "hydrogen_bonds_accepted": 0, "angle_from_the_leaving_atom": 86}, {"atoms": "Ta6–O16", "group": "OH₂", "length_ang": 2.217, "bond_order": 0.36, "charge": -0.71, "hydrogen_bonds_accepted": 0, "angle_from_the_leaving_atom": 80}]}, {"point": "saddle 3", "what": "Between the two ends of its descents, Ta6–O5 breaks.", "unstable_mode_per_cm": "96i", "that_mode_mostly_changes": ["O5–Ta6"], "free_energy_at_25_C_kJ_per_mol": {"ωB97M-V": -65.1, "PBE0-D3(BJ)": -45.7, "r²SCAN-D4": -62.2, "LC-ωPBE-D3(BJ)": -69.5, "ωB97M-V in C-PCM": -96.1}, "energy_without_thermal_terms_by_ωB97M-V_kJ_per_mol": -143.6, "centre": "Ta6", "centre's_charge": 1.95, "centre's_neighbours": [{"atoms": "Ta6–O5", "group": "OH(Ta), which leaves", "length_ang": 2.913, "bond_order": 0.06, "charge": -0.8, "hydrogen_bonds_accepted": 1}, {"atoms": "Ta6–O7", "group": "OH", "length_ang": 2.054, "bond_order": 0.59, "charge": -0.81, "hydrogen_bonds_accepted": 2, "angle_from_the_leaving_atom": 78}, {"atoms": "Ta6–O8", "group": "O", "length_ang": 1.755, "bond_order": 1.76, "charge": -0.77, "hydrogen_bonds_accepted": 0, "angle_from_the_leaving_atom": 173}, {"atoms": "Ta6–O9", "group": "OH", "length_ang": 1.987, "bond_order": 0.75, "charge": -0.86, "hydrogen_bonds_accepted": 1, "angle_from_the_leaving_atom": 66}, {"atoms": "Ta6–O10", "group": "O(P)", "length_ang": 2.062, "bond_order": 0.56, "charge": -0.96, "hydrogen_bonds_accepted": 0, "angle_from_the_leaving_atom": 77}, {"atoms": "Ta6–O16", "group": "OH", "length_ang": 1.995, "bond_order": 0.72, "charge": -0.81, "hydrogen_bonds_accepted": 1, "angle_from_the_leaving_atom": 80}]}, {"point": "the products' complex", "molecules": "TaH₅PO₈⁻ + TaH₈O₆⁺", "free_energy_at_25_C_kJ_per_mol": {"ωB97M-V": -73.4, "PBE0-D3(BJ)": -58.9, "r²SCAN-D4": -76.5, "LC-ωPBE-D3(BJ)": -77.5, "ωB97M-V in C-PCM": -97.6}, "energy_without_thermal_terms_by_ωB97M-V_kJ_per_mol": -157.4, "centre": "Ta6", "centre's_charge": 2.0, "centre's_neighbours": [{"atoms": "Ta6–O5", "group": "OH(Ta), which leaves", "length_ang": 4.469, "bond_order": 0, "charge": -0.81, "hydrogen_bonds_accepted": 0}, {"atoms": "Ta6–O7", "group": "O", "length_ang": 1.773, "bond_order": 1.61, "charge": -0.77, "hydrogen_bonds_accepted": 2}, {"atoms": "Ta6–O8", "group": "OH", "length_ang": 1.935, "bond_order": 0.89, "charge": -0.82, "hydrogen_bonds_accepted": 0}, {"atoms": "Ta6–O9", "group": "OH", "length_ang": 1.938, "bond_order": 0.9, "charge": -0.81, "hydrogen_bonds_accepted": 0}, {"atoms": "Ta6–O14", "group": "O(P)", "length_ang": 2.012, "bond_order": 0.64, "charge": -0.94, "hydrogen_bonds_accepted": 0}, {"atoms": "Ta6–O16", "group": "OH₂", "length_ang": 2.19, "bond_order": 0.38, "charge": -0.7, "hydrogen_bonds_accepted": 0}]}], "barrier": {"at_25_C_kJ_per_mol": {"ωB97M-V": 60.5, "PBE0-D3(BJ)": 57.7, "r²SCAN-D4": 61.3, "LC-ωPBE-D3(BJ)": 60.2, "ωB97M-V in C-PCM": 78.8}, "range_over_the_methods_kJ_per_mol": 21.1, "that_range_as_percent_of_ωB97M-V's_barrier": 35, "by_ωB97M-V_it_runs": "from intermediate 1 to saddle 3", "its_parts_by_ωB97M-V_kJ_per_mol": {"energy_in_a_vacuum": 156.3, "the_continuum": -92.8, "zero_point_energy": -3.1, "thermal_enthalpy": -2.3, "minus_T_times_entropy": 2.4}, "the_same_rise_by_the_structures'_B3LYP-D4_kJ_per_mol": 53.2}, "rates": [{"celsius": 25, "barrier_by_ωB97M-V_kJ_per_mol": 60.5, "log10_of_the_rate_per_second_with_1_mol_per_L_of_etchant": {"ωB97M-V": 2.2, "PBE0-D3(BJ)": 2.7, "r²SCAN-D4": 2.0, "LC-ωPBE-D3(BJ)": 2.2, "ωB97M-V in C-PCM": -1.0}}, {"celsius": 80, "barrier_by_ωB97M-V_kJ_per_mol": 61.9, "log10_of_the_rate_per_second_with_1_mol_per_L_of_etchant": {"ωB97M-V": 3.7, "PBE0-D3(BJ)": 4.1, "r²SCAN-D4": 3.6, "LC-ωPBE-D3(BJ)": 3.7, "ωB97M-V in C-PCM": 1.1}}, {"celsius": 160, "barrier_by_ωB97M-V_kJ_per_mol": 64.3, "log10_of_the_rate_per_second_with_1_mol_per_L_of_etchant": {"ωB97M-V": 5.2, "PBE0-D3(BJ)": 5.5, "r²SCAN-D4": 5.1, "LC-ωPBE-D3(BJ)": 5.2, "ωB97M-V in C-PCM": 3.2}}], "other_minima": [{"point": "intermediate 3", "what": "an intermediate with the bond whole, and a new group other than water on the metal", "molecules": "Ta₂H₁₁PO₁₃ + H₂O", "free_energy_at_25_C_kJ_per_mol": {"ωB97M-V": -125.5, "PBE0-D3(BJ)": -103.4, "r²SCAN-D4": -123.5, "LC-ωPBE-D3(BJ)": -129.8, "ωB97M-V in C-PCM": -172.5}, "energy_without_thermal_terms_by_ωB97M-V_kJ_per_mol": -199.4, "centre": "Ta6", "centre's_charge": 1.99, "centre's_neighbours": [{"atoms": "Ta6–O5", "group": "O(Ta), which leaves", "length_ang": 1.861, "bond_order": 1.12, "charge": -0.75, "hydrogen_bonds_accepted": 0}, {"atoms": "Ta6–O7", "group": "OH", "length_ang": 1.918, "bond_order": 0.96, "charge": -0.78, "hydrogen_bonds_accepted": 0, "angle_from_the_leaving_atom": 97}, {"atoms": "Ta6–O8", "group": "OH", "length_ang": 1.918, "bond_order": 0.94, "charge": -0.78, "hydrogen_bonds_accepted": 0, "angle_from_the_leaving_atom": 98}, {"atoms": "Ta6–O9", "group": "OH₂", "length_ang": 2.239, "bond_order": 0.33, "charge": -0.72, "hydrogen_bonds_accepted": 0, "angle_from_the_leaving_atom": 176}, {"atoms": "Ta6–O10", "group": "O(P)", "length_ang": 2.172, "bond_order": 0.43, "charge": -0.98, "hydrogen_bonds_accepted": 1, "angle_from_the_leaving_atom": 91}, {"atoms": "Ta6–O14", "group": "O(P)", "length_ang": 2.065, "bond_order": 0.59, "charge": -0.96, "hydrogen_bonds_accepted": 0, "angle_from_the_leaving_atom": 97}]}], "ways_into_side_wells": [{"from": "intermediate 1", "to": "intermediate 3", "point": "saddle 4", "what": "Between the two ends of its descents, Ta6–O10 forms.", "unstable_mode_per_cm": "79i", "that_mode_mostly_changes": ["Ta6–O10"], "free_energy_at_25_C_kJ_per_mol": {"ωB97M-V": -90.2, "PBE0-D3(BJ)": -73.5, "r²SCAN-D4": -92.8, "LC-ωPBE-D3(BJ)": -93.3, "ωB97M-V in C-PCM": -126.1}, "energy_without_thermal_terms_by_ωB97M-V_kJ_per_mol": -173.1, "centre": "Ta6", "centre's_charge": 2.06, "centre's_neighbours": [{"atoms": "Ta6–O5", "group": "O(Ta), which leaves", "length_ang": 1.918, "bond_order": 0.9, "charge": -0.78, "hydrogen_bonds_accepted": 0}, {"atoms": "Ta6–O7", "group": "OH", "length_ang": 1.985, "bond_order": 0.76, "charge": -0.81, "hydrogen_bonds_accepted": 1, "angle_from_the_leaving_atom": 83}, {"atoms": "Ta6–O8", "group": "OH", "length_ang": 1.956, "bond_order": 0.83, "charge": -0.8, "hydrogen_bonds_accepted": 1, "angle_from_the_leaving_atom": 152}, {"atoms": "Ta6–O9", "group": "OH", "length_ang": 1.889, "bond_order": 1.04, "charge": -0.74, "hydrogen_bonds_accepted": 0, "angle_from_the_leaving_atom": 102}, {"atoms": "Ta6–O10", "group": "O(P)", "length_ang": 3.036, "bond_order": 0.06, "charge": -1.05, "hydrogen_bonds_accepted": 1, "angle_from_the_leaving_atom": 78}, {"atoms": "Ta6–O14", "group": "O(P)", "length_ang": 1.99, "bond_order": 0.71, "charge": -0.93, "hydrogen_bonds_accepted": 0, "angle_from_the_leaving_atom": 88}]}], "net_reaction": {"about": "That bond's reaction with the neutral reagent, between separate molecules in the continuum with no explicit water, each at 1 mol/L but for water, which is pure. Against eight measured equilibria, ωB97M-V's net reactions are 28 kJ/mol (109%) too favourable for the four in which HF replaces a borate's OH, and 6 (47%) off on average for the rest.", "smiles": "O=P(O)(O)O + [O]=[Ta]([OH])([OH])[O][Ta](=[O])([OH])[OH] >> O=P(O)(O)[O][Ta](=[O])([OH])[OH] + [O]=[Ta]([OH])([OH])[OH]", "free_energy_at_25_C_kJ_per_mol": {"ωB97M-V": 1.4, "PBE0-D3(BJ)": 2.4, "r²SCAN-D4": 3.5, "LC-ωPBE-D3(BJ)": 0.1, "CCSD(T)": 5.4, "ωB97M-V in C-PCM": 9.5}, "energy_without_thermal_terms_by_ωB97M-V_kJ_per_mol": 3.3}, "other_saddles_or_held_points": {"about": "These are the structures' own B3LYP-D4 energies, with no thermal terms, above the reactants' complex. None is on the paths above.", "list": [{"between": ["the products' complex", "an intermediate with the bond whole, and a new group other than water on the metal"], "is_a_saddle": true, "energy_kJ_per_mol": 28.2, "changing_bonds_ang": ["O–Ta 3.24"]}, {"between": ["intermediate 2", "an intermediate with the bond whole, and a new group other than water on the metal"], "is_a_saddle": true, "energy_kJ_per_mol": 29.2, "changing_bonds_ang": ["O–H 1.20", "O–H 1.22"]}]}, "starts_in_the_search": 10276, "series": ["MO(OH)₂–OMO(OH)₂, in which what changes is the element M", "TaO(OH)₂–OTaO(OH)₂ with each etchant"], "structures_ang": {"the separate cluster": ["O -0.142 1.440 -2.378", "Ta -0.532 1.682 -0.681", "O -2.404 2.093 -0.513", "O 0.510 3.146 0.005", "O -0.118 0.062 0.274", "Ta 0.558 -1.716 0.570", "O 1.246 -2.305 -0.937", "O -0.866 -2.887 1.118", "O 1.922 -1.690 1.924", "H -3.028 2.115 -1.255", "H 1.171 3.635 -0.509", "H -1.169 -3.655 0.610", "H 2.852 -1.922 1.772"], "the reactants' complex": ["O 0.681 -1.110 3.046", "Ta -0.837 -0.442 2.087", "O 0.547 1.191 1.363", "O -1.402 0.961 3.275", "O -0.309 -1.361 0.469", "Ta 1.314 -1.675 -0.540", "O 2.162 -0.108 -0.661", "O 2.122 -2.468 1.074", "O -0.125 -1.304 -2.177", "O -1.296 0.980 -1.765", "P -0.379 2.190 -1.737", "O -0.866 3.140 -2.925", "O -0.330 2.928 -0.429", "O 1.079 1.771 -2.217", "O -2.220 0.489 0.632", "O 2.098 -2.889 -1.841", "O -2.191 -1.674 2.671", "H 0.141 1.908 0.789", "H -1.428 1.928 3.277", "H 3.077 -2.625 1.132", "H -0.626 -0.428 -2.079", "H 1.335 -1.649 2.538", "H -0.450 4.020 -2.934", "H 1.290 0.857 0.815", "H -2.692 1.287 0.921", "H -1.897 0.659 -0.311", "H 1.701 -3.720 -2.145", "H 1.518 1.084 -1.632", "H 0.227 -1.341 -3.081", "H -2.244 -2.600 2.386"], "saddle 1": ["O -1.776 -0.720 -3.065", "Ta -0.339 -0.960 -1.797", "O 0.818 0.311 -2.835", "O 0.427 -2.552 -2.560", "O 0.912 -0.631 -0.319", "Ta 1.999 0.412 0.825", "O 1.830 -0.610 2.396", "O 1.564 2.149 1.531", "O 2.227 1.607 -1.089", "O -2.348 -1.139 1.752", "P -1.465 -0.129 2.583", "O -2.643 0.554 3.433", "O -0.498 -0.823 3.507", "O -0.813 0.885 1.660", "O -1.483 -2.021 -0.533", "O 3.877 0.158 0.647", "O -1.265 0.860 -0.872", "H 0.516 0.707 -3.666", "H 1.071 -2.559 -3.284", "H 0.632 2.157 1.836", "H 2.004 2.549 -1.043", "H -2.413 -0.004 -3.202", "H -2.325 1.090 4.179", "H -2.250 -2.493 -0.893", "H 0.968 -0.753 2.912", "H -1.958 -1.466 0.872", "H 1.716 1.211 -1.866", "H 4.359 0.275 -0.188", "H -1.141 0.916 0.134", "H -2.204 1.020 -1.055"], "intermediate 1": ["O 1.710 -0.214 3.098", "Ta 0.093 0.242 2.152", "O -0.926 -1.331 2.498", "O -0.489 1.055 -1.904", "O 0.616 -0.272 0.398", "Ta 1.238 -0.359 -1.451", "O 2.148 1.347 -0.976", "O 1.620 -0.190 -3.317", "O 2.629 -1.639 -1.120", "O -2.383 -0.518 -0.953", "P -1.688 -1.872 -1.028", "O -1.582 -2.643 0.254", "O -2.495 -2.826 -2.041", "O -0.292 -1.657 -1.726", "O -0.551 1.451 3.518", "O 1.001 2.131 1.317", "O -1.700 1.023 1.054", "H -1.209 -1.878 1.706", "H -1.343 0.604 -1.645", "H 1.429 0.273 -4.143", "H 2.794 -2.055 -0.260", "H 2.355 -0.860 2.769", "H 1.473 2.760 1.884", "H -2.662 -2.429 -2.912", "H -0.456 1.885 -1.402", "H -0.835 2.376 3.502", "H 2.474 1.929 -1.679", "H 1.527 1.988 0.480", "H -2.459 1.255 1.611", "H -2.038 0.424 0.317"], "saddle 2": ["O 1.974 -2.130 -1.806", "Ta 1.570 -1.445 -0.044", "O 1.548 -0.308 1.609", "O 2.750 0.303 -0.763", "O -0.045 -0.299 -0.640", "Ta -0.739 1.612 -0.571", "O -1.545 3.280 -0.158", "O -0.456 1.302 1.625", "O -0.865 1.737 -2.473", "O -2.525 0.717 -0.216", "P -3.077 -0.728 0.021", "O -2.947 -0.981 1.606", "O -2.021 -1.683 -0.580", "O -4.473 -0.900 -0.450", "O 0.316 -2.804 0.472", "O 1.114 2.279 -0.406", "O 3.150 -2.306 0.698", "H 2.360 -0.023 2.053", "H 2.222 1.155 -0.647", "H 0.343 0.687 1.754", "H -0.615 1.052 -3.112", "H 3.056 0.287 -1.684", "H -3.647 -0.557 2.131", "H 2.604 -1.872 -2.493", "H -0.645 -2.717 0.309", "H -0.994 -1.036 -0.689", "H -1.207 0.875 2.071", "H 1.384 2.845 0.334", "H 3.471 -2.166 1.601", "H -2.062 3.824 0.450"], "intermediate 2": ["O 3.109 -1.084 -0.672", "Ta 1.367 -1.905 -0.546", "O 1.541 -2.819 1.146", "O 1.854 -3.459 -1.585", "O 0.736 -0.212 0.627", "Ta 0.526 1.897 0.295", "O 1.555 1.634 -1.293", "O 0.138 3.779 0.088", "O 1.899 2.224 1.579", "O -2.731 0.301 1.102", "P -2.473 0.489 -0.373", "O -3.683 1.287 -1.063", "O -2.293 -0.745 -1.220", "O -1.224 1.434 -0.534", "O -0.738 -2.583 -0.325", "O -0.770 1.675 2.081", "O 0.519 -0.924 -1.997", "H 0.917 -3.044 1.851", "H 1.845 -3.501 -2.553", "H -0.576 4.127 -0.469", "H 2.004 2.175 2.540", "H 3.222 -0.133 -0.513", "H -3.958 2.082 -0.575", "H -1.438 -1.913 -0.632", "H 0.698 -0.444 1.567", "H -1.028 -2.940 0.529", "H -1.588 1.109 1.879", "H -0.370 1.350 2.904", "H 1.369 0.828 -1.823", "H -0.429 -0.685 -2.018"], "saddle 3": ["O -1.759 -0.544 0.833", "Ta -0.449 -2.181 0.167", "O 0.772 -3.489 -0.496", "O -2.021 -3.259 -0.014", "O 0.811 -0.674 -0.094", "Ta 0.428 2.036 -1.090", "O -1.014 1.894 0.366", "O 0.407 3.656 -1.765", "O 1.938 1.063 -1.938", "O 1.666 2.326 0.533", "P 1.794 1.877 2.009", "O 0.339 2.052 2.628", "O 2.805 2.580 2.829", "O 2.103 0.322 1.982", "O -0.106 -2.455 2.030", "O -0.821 1.034 -2.281", "O -1.050 -1.486 -1.821", "H 1.718 -3.366 -0.671", "H -2.779 -3.309 -0.614", "H -1.787 2.471 0.263", "H 2.845 1.353 -1.756", "H -1.508 0.421 0.644", "H -0.350 2.014 1.900", "H -2.714 -0.639 0.697", "H -0.531 -1.998 2.772", "H 1.622 -0.147 1.234", "H -0.899 1.295 -3.212", "H -1.869 -1.822 -2.217", "H -0.977 -0.494 -2.046", "H 1.384 -0.535 -0.873"], "the products' complex": ["O 3.358 -2.798 -0.081", "Ta 1.664 -2.151 0.539", "O 1.461 -3.483 1.920", "O 0.558 -2.933 -0.833", "O 2.277 -0.677 1.634", "Ta -0.356 2.574 0.060", "O 1.170 1.757 0.444", "O 0.057 3.980 -1.204", "O -0.608 3.751 1.579", "O -2.228 -0.615 -0.430", "P -1.638 -0.044 -1.711", "O -2.791 0.159 -2.803", "O -0.578 -0.879 -2.378", "O -1.097 1.394 -1.392", "O -0.321 -1.386 1.226", "O -1.979 1.500 1.066", "O 1.622 -0.501 -0.932", "H 0.705 -3.556 2.522", "H 0.004 -2.417 -1.459", "H 0.672 3.845 -1.941", "H -1.462 4.064 1.912", "H 4.221 -2.526 0.265", "H -3.566 0.650 -2.479", "H -1.058 -1.191 0.574", "H 2.017 0.256 1.508", "H -0.300 -0.637 1.842", "H -1.990 1.421 2.034", "H -2.227 0.619 0.646", "H 0.886 -0.579 -1.602", "H 1.526 0.401 -0.525"], "intermediate 3": ["O 1.835 1.576 3.420", "Ta 0.253 1.583 2.342", "O -0.326 -0.330 2.699", "O 0.505 3.369 1.682", "O 1.072 0.761 0.707", "Ta 1.058 0.089 -1.029", "O 2.945 -0.217 -1.187", "O 0.724 1.746 -1.937", "O 0.902 -0.744 -3.101", "O -1.084 -0.250 -0.927", "P -0.995 -1.756 -0.481", "O -1.443 -1.889 1.013", "O -1.735 -2.736 -1.321", "O 0.580 -1.863 -0.558", "O -1.045 2.120 3.689", "O -0.368 -2.953 -3.668", "O -1.576 1.589 0.979", "H -0.976 -1.254 1.681", "H 0.087 3.990 1.070", "H 0.160 1.929 -2.703", "H 0.760 -0.128 -3.837", "H 2.114 0.869 4.022", "H 0.455 -1.618 -3.348", "H 0.199 -3.740 -3.652", "H -0.803 -0.493 3.527", "H -1.810 1.614 4.001", "H 3.412 -0.647 -1.919", "H -0.920 -3.008 -2.847", "H -2.424 1.476 1.435", "H -1.554 0.917 0.247"], "saddle 4": ["O 1.990 0.364 3.544", "Ta 0.402 0.676 2.502", "O -0.613 -0.859 2.956", "O 1.248 2.481 1.475", "O 1.084 -0.046 0.836", "Ta 1.203 -0.288 -1.063", "O 1.294 1.695 -1.051", "O 0.469 -0.129 -2.869", "O 2.974 -0.907 -1.281", "O -1.793 -0.432 -0.593", "P -1.387 -1.882 -0.381", "O -1.557 -2.435 1.004", "O -2.155 -2.829 -1.399", "O 0.136 -1.954 -0.849", "O -0.327 1.986 3.710", "O -1.341 -2.055 -3.798", "O -1.313 1.284 1.217", "H -0.994 -1.480 2.266", "H 0.832 3.341 1.646", "H 0.210 0.690 -3.316", "H 3.429 -0.965 -2.138", "H 2.652 -0.315 3.341", "H -0.688 -1.366 -3.527", "H -1.944 -2.586 -2.353", "H 1.283 2.351 0.480", "H -0.593 2.912 3.623", "H 1.188 2.228 -1.852", "H -2.006 -1.580 -4.320", "H -2.127 1.492 1.701", "H -1.555 0.606 0.489"]}, "run_times": ["search by a learned potential (OrbMol-v2) plus a model of solvation (30 atoms): 882 s on 32 vCPUs (AMD EPYC).", "convergence of saddles, with the descents to their ends, by B3LYP-D4 in C-PCM water, in PySCF, 13 runs (30 atoms): 735 to 1,989 s each on 16 vCPUs (AMD EPYC, Intel Xeon).", "relaxation of the lowest candidates by B3LYP-D4 in C-PCM water, in PySCF, 8 runs (30 atoms): 77 to 1,145 s each on 16 vCPUs (AMD EPYC).", "search by a learned potential (OrbMol-v2) plus a model of solvation, 6 runs (13 to 30 atoms): 122 to 2,523 s each on 16 vCPUs (AMD EPYC, Intel Xeon).", "vibrations by B3LYP-D4 in C-PCM water, in PySCF, 12 runs (30 atoms): 1,195 to 2,883 s each on 32 vCPUs (AMD EPYC, Intel Xeon).", "def2-TZVPD single points in PySCF, in four functionals in SMD water, and in ωB97M-V also in C-PCM and a vacuum, 17 runs (30 atoms): 1,401 to 1,984 s each on 8 vCPUs (AMD EPYC, Intel Xeon).", "relaxation of the lowest candidates by B3LYP-D4 in C-PCM water, in PySCF, 2 runs (13 atoms): 430 to 449 s each on 8 vCPUs (AMD EPYC).", "vibrations by B3LYP-D4 in C-PCM water, in PySCF, 4 runs (13 to 17 atoms): 212 to 233 s each on 16 vCPUs (AMD EPYC, Intel Xeon).", "relaxation of the lowest candidates by B3LYP-D4 in C-PCM water, in PySCF, 4 runs (8 to 17 atoms): 63 to 276 s each on 4 vCPUs (AMD EPYC, Intel Xeon).", "def2-TZVPD single points in PySCF, in four functionals in SMD water, and in ωB97M-V also in C-PCM and a vacuum, 6 runs (8 to 17 atoms): 122 to 359 s each on 4 vCPUs (AMD EPYC, Intel Xeon).", "search by a learned potential (OrbMol-v2) plus a model of solvation, 2 runs (8 atoms): 161 to 170 s each on 4 vCPUs (AMD EPYC).", "vibrations by B3LYP-D4 in C-PCM water, in PySCF, 2 runs (8 atoms): 79 to 147 s each on 4 vCPUs (AMD EPYC)."]}